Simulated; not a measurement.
{"formula": "Tl2Cr2O7", "space_group": "P-1", "property": "electronic permittivity and Born charges", "method": {"name": "HSE06 perturbation theory, with the ions held, on the structure from r²SCAN", "program": "dft", "known_error": "In our tests of HSE06 on 19 crystals without moments, the electronic permittivity was typically 2% from the measured one, and at worst 35% too low."}, "notes": ["The indices and the reflectance, at normal incidence, hold well below the gap and above the vibrations, and the polarisability is by Clausius and Mossotti's relation. A single permittivity is a mean over directions, and the single index and the reflectance follow from the mean electronic permittivity. The principal indices are listed lowest first, and the birefringence is their spread.", "Tensors have x along a and y in the plane of a and b, and a Born tensor is that of the atom at its site's listed position, with a row for each direction of the field. An element's sites are numbered in the structure's order.", "The structure's stability wasn't tested in HSE06.", "The values leave out spin–orbit coupling.", "The remaining notes are on the crystal's structure and ground state.", "The gap in r²SCAN is typically 20 to 30% too narrow, by our tests."], "structure": {"cell": {"a": 7.302, "b": 7.454, "c": 7.689, "alpha": 109.15, "beta": 91.57, "gamma": 109.14}, "sites": [["Tl", "2i", 0.1204, 0.0077, 0.2539], ["Tl", "2i", 0.3098, 0.5848, 0.7331], ["Cr", "2i", 0.1973, 0.5149, 0.247], ["Cr", "2i", 0.4205, 0.1243, 0.7785], ["O", "2i", 0.025, 0.3291, 0.0949], ["O", "2i", 0.1006, 0.6575, 0.3887], ["O", "2i", 0.2652, 0.1551, 0.6473], ["O", "2i", 0.3117, 0.425, 0.3618], ["O", "2i", 0.3249, 0.0871, 0.9549], ["O", "2i", 0.365, 0.6533, 0.1344], ["O", "2i", 0.4816, 0.9338, 0.6656]], "relaxed_in": "r²SCAN", "starting_structure": "a measured one from the Crystallography Open Database"}, "values": {"electronic_permittivity": 3.96, "refractive_index": 1.99, "principal_refractive_indices": [1.898, 2.023, 2.047], "birefringence": 0.149, "reflectance_below_the_gap": 0.11, "electronic_polarisability_Å3_per_formula_unit": 21.9, "electronic_permittivity_tensor": [[4.15, -0.01, 0.12], [-0.01, 4.09, -0.07], [0.12, -0.07, 3.64]], "born_charges_e": [{"site": "Tl1", "mean": 1.93, "tensor": [[1.95, 0.24, 0.21], [0.13, 1.94, -0.02], [-0.07, 0.05, 1.91]]}, {"site": "Tl2", "mean": 1.81, "tensor": [[1.75, 0, -0.12], [0.08, 1.79, -0.18], [0.01, -0.03, 1.88]]}, {"site": "Cr1", "mean": 3.25, "tensor": [[3.47, 0.12, -0.28], [0.15, 3.69, -0.56], [0.37, -0.13, 2.59]]}, {"site": "Cr2", "mean": 3.39, "tensor": [[3.62, -0.09, 0.26], [-0.1, 3.72, 0.67], [0.03, -0.5, 2.83]]}, {"site": "O1", "mean": -1.24, "tensor": [[-1.03, -0.68, -0.79], [-0.59, -1.05, -0.93], [-0.58, -0.78, -1.65]]}, {"site": "O2", "mean": -1.21, "tensor": [[-1.59, 0.63, 0.98], [0.49, -1.06, -0.44], [0.55, -0.35, -0.97]]}, {"site": "O3", "mean": -1.57, "tensor": [[-2.11, 0.72, -1.18], [0.59, -1.14, 0.42], [-0.9, 0.5, -1.46]]}, {"site": "O4", "mean": -1.61, "tensor": [[-1.76, 0.8, -0.56], [0.94, -1.64, 0.76], [-0.61, 0.56, -1.42]]}, {"site": "O5", "mean": -1.23, "tensor": [[-0.78, -0.56, 0.7], [-0.48, -0.9, 0.73], [0.69, 0.8, -2.0]]}, {"site": "O6", "mean": -2.08, "tensor": [[-1.92, -1.98, 0.13], [-2.13, -3.38, 0.37], [0.11, 0.28, -0.94]]}, {"site": "O7", "mean": -1.44, "tensor": [[-1.61, 0.79, 0.65], [0.93, -1.96, -0.82], [0.39, -0.4, -0.76]]}]}, "ground_state": {"method": "r²SCAN", "program": "dft", "energy_above_hull_meV_per_atom": 0, "magnetic_order": "none"}, "run_times": {"this_property": ["HSE06 single point (22 atoms, 12 k-points): 15 s on 16 vCPUs (AMD EPYC).", "HSE06 DFPT permittivity and Born charges with their ground state (22 atoms, 12 k-points, further k-points of its own for the field's response): 87 s on 16 vCPUs (AMD EPYC).", "Together these used 27 vCPU-minutes."]}}